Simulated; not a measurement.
{"material": "amorphous AlN", "defect": "Ru in place of Al", "method": "These results are calculated by density functional theory, in the hybrid HSE06 unless a key names another functional. The film is modelled by 6 periodic cells, with no surface, which were chosen from 12 for a low energy and a wide gap. First the learned potential PET-MAD-S 1.6 quenched them from the melt at about 100 K/ps, with springs to keep hot anions from pairing. r²SCAN then aged each by keeping whichever of over 100 local disturbances lowered it, and r²SCAN+rVV10 relaxed it to zero stress. Plain r²SCAN then relaxed its atoms once more. Each site is a random Al atom of a cell. The film only relaxes about the defect, and isn't melted or annealed with it, so an impurity that was there during growth may be bonded otherwise. Our plane-wave PAW DFT code relaxed each charge at fixed volume and spin, first in r²SCAN (500 eV) from distorted starts and from the neighbouring charges' structures, and then in HSE06 (450 eV) from the best of those, and at some sites also from the bond that two holes make in the cell with nothing added, at the k-point (¼, ¼, ¼), with Γ too for the band edges. Spin–orbit coupling and zero-point motion are left out. Charged cells have Kumagai and Oba's correction, and vertical levels that of Gake et al., both in our own code, with the film's dielectric constants from perturbation theory in r²SCAN, at Γ in one to three of its cells. A carrier that is trapped away from the defect gets a point charge of its own, even in a neutral cell. Where such a neutral has one pair and no spin, the defect's point charge is shifted by the dipole of the ions' moves. With a distant carrier the correction is rough, and can be off by more than the error stated below.", "known_error": "In our tests, mostly on vacancies, H and main-group guests in oxides and nitrides, a site's thermodynamic level in HSE06 moved by 0.05 eV in VASP at the same structures (root mean square), by 0.2 in a cell four times as large, and by 0.2 with 60% more starts, which moved a mean of six sites by 0.1. Most hardly moved, and a few by 1 eV or more. Those starts moved HSE06's vertical levels by 0.4 eV, and formation energies in both HSE06 and r²SCAN by 0.2, apart from two sites in Si₃N₄. Where we compared them, HSE06's gaps of such cells lay from about 1.5 eV under measured ones (SiO₂ and AlN) to about 1 over (Nb₂O₅), so whether a level near an edge is in a real film's gap isn't settled.", "check_against_measurements": "We found no measured level of an identified defect in an amorphous nitride. In HSE06, eleven vertical levels in amorphous oxides were 0.9 eV from measured absorption, photoemission and detrapping energies (root mean square), which misses our bar of 0.6, though an absorption also has the attraction that these leave out. The error in a change was 1.2 eV, against 2.1 for predicting none. HSE06's thermodynamic levels in two silicate glasses failed against redox potentials in melts: under 80% of pairs were in order, and changes were worse than predicting none. A melt compensates each charge and these cells don't, and the errors follow the defect's charge, by about 1 eV for each unit.", "definitions": "A level is the Fermi level at which two relaxed charges are equal in energy, whatever barrier lies between them. A vertical level keeps the atoms of its first charge, and has no attraction between electron and hole. Each method's edges are its own highest filled and lowest empty levels of the same cell with nothing added. They can be tail states, and they and the film's own traps can lie on the miscoordinated atoms that a fast quench leaves. U is the level at which a charge gains an electron less that at which it loses one. It is given only at sites where every carrier is on or beside the defect, and the spin on the Ru changes in both steps with no bond between anions made or broken, so its mean needn't be the difference of the mean levels. A carrier counts as spread if under about half of it lies in a sphere of 15 atoms' volume. So small a cell can't hold a shallow, hydrogen-like state. A state with no unpaired electron is spin-restricted. Some vertical levels' final states were also tried with two unpaired electrons, of parallel or opposed spins, and the lowest that is on or beside the defect counts. Each method has its own state of each charge, which is the lowest that it found before any correction, except that one with a spread carrier has to be 0.7 eV lower to count, and one with a carrier trapped elsewhere 0.5 eV. Charges that weren't tried can be lower, as the film itself can trap further carriers. A bond is any contact within 0.45 Å of the covalent radii's sum that no third atom bridges at over 80°. But two cations, or two anions, that have two N or O neighbours in common count as bonded only if they share a filled orbital near the gap. Formation energies have the Fermi level at the method's own valence edge, and exchange atoms with hcp Ru and fcc Al. They leave out what the glass itself gained, where undoing the defect shows a gain. If the Ru held all the change, its formal valence would be the charge plus 3. An atom's spin or share is that in its Voronoi cell. Where a state lists contacts between the film's cations, two that have an N or O neighbour in common appear only if they share a filled orbital near the gap. A real bond can be missing from that list.", "charges_tried": ["+3", "+2", "+1", "0", "−1"], "site": "4 of 6", "place_angstrom": [3.05, 5.89, 10.3], "bonds_of_the_Al_that_was_there_in_r2scan": "N at 1.77, N at 1.78, N at 1.85 Å", "the_host_cells_atoms_by_number_of_bonds_in_r2scan": {"Al": {"3": 1, "4": 46, "5": 7}, "N": {"3": 2, "4": 48, "5": 4}}, "structure_before_relaxing_made_from_the_r2scan_host": {"lattice_angstrom": [[10.64, 0.032, 0.076], [0.032, 10.43, -0.013], [0.077, -0.012, 10.576]], "positions_angstrom": {"Al1": [0.08, 3.07, 1.51], "Al2": [3.07, 3.38, 2.06], "Al3": [7.61, 7.32, 9.14], "Al4": [1.9, 0.42, 2.37], "Al5": [6.91, 9.7, 7.5], "Al6": [1.07, 4.01, 9.24], "Al7": [10.5, 1.34, 9.67], "Al8": [6.31, 9.8, 10.33], "Al9": [8.02, 2.43, 0.24], "Al10": [1.27, 5.25, 1.97], "Al11": [1.9, 6.52, 4.48], "Al12": [4.07, 3.33, 9.37], "Al13": [9.0, 4.56, 8.73], "Al14": [5.57, 10.04, 2.49], "Al15": [0.2, 6.33, 6.88], "Al16": [3.34, 9.03, 0.44], "Al17": [6.84, 1.03, 5.59], "Al18": [6.19, 1.98, 8.67], "Al19": [9.83, 1.32, 5.18], "Al20": [0.32, 9.42, 4.92], "Al21": [7.14, 7.57, 1.67], "Al22": [8.48, 9.58, 3.5], "Al23": [8.55, 4.41, 5.58], "Al24": [6.03, 8.56, 4.52], "Al25": [3.07, 5.5, 7.19], "Al26": [9.64, 6.77, 3.81], "Al27": [3.93, 2.73, 6.53], "Al28": [3.9, 0.07, 8.43], "Al29": [5.58, 2.26, 0.91], "Al30": [10.1, 0.77, 2.19], "Al31": [7.27, 4.97, 2.44], "Al32": [9.98, 9.31, 7.76], "Al33": [0.58, 8.18, 1.86], "Al34": [7.62, 2.28, 3.06], "Al35": [5.61, 3.94, 4.78], "Al36": [4.65, 7.67, 8.6], "Al37": [6.13, 4.9, 7.8], "Al38": [1.31, 8.48, 9.44], "Al39": [6.55, 5.11, 10.47], "Al40": [1.56, 1.09, 7.09], "Al41": [4.76, 6.52, 5.56], "Al42": [9.36, 9.02, 0.22], "Al43": [3.12, 8.49, 3.56], "Al44": [0.72, 3.85, 6.39], "Al45": [4.42, 5.67, 2.53], "Al46": [8.21, 7.48, 5.93], "Al47": [4.45, 10.44, 5.56], "Al48": [2.36, 1.4, 10.29], "Al49": [4.65, 2.03, 3.53], "Al50": [9.65, 6.08, 0.57], "Al51": [1.67, 2.32, 4.13], "Al52": [2.36, 8.47, 6.65], "Al53": [8.63, 2.49, 7.47], "N54": [3.01, 5.25, 1.38], "N55": [9.71, 9.47, 2.03], "N56": [10.6, 0.18, 6.51], "N57": [4.95, 9.48, 0.95], "N58": [7.79, 4.22, 7.28], "N59": [4.72, 4.62, 6.38], "N60": [1.64, 5.47, 5.97], "N61": [10.68, 4.83, 8.02], "N62": [0.83, 1.36, 0.94], "N63": [3.75, 7.24, 6.98], "N64": [3.74, 6.7, 3.94], "N65": [1.8, 8.37, 4.89], "N66": [5.96, 6.11, 1.59], "N67": [8.29, 8.37, 7.62], "N68": [3.0, 1.65, 3.05], "N69": [4.53, 3.91, 3.27], "N70": [0.29, 4.58, 0.42], "N71": [9.78, 2.97, 5.95], "N72": [6.18, 9.81, 5.86], "N73": [5.14, 1.95, 5.31], "N74": [9.07, 2.22, 1.83], "N75": [2.22, 9.07, 2.0], "N76": [7.67, 8.48, 10.61], "N77": [9.43, 6.05, 5.59], "N78": [1.22, 3.64, 2.88], "N79": [6.49, 6.97, 5.33], "N80": [6.93, 3.66, 1.12], "N81": [2.08, 2.57, 5.98], "N82": [2.85, 4.7, 8.9], "N83": [5.98, 6.44, 8.87], "N84": [4.34, 1.9, 8.16], "N85": [7.38, 3.95, 4.11], "N86": [0.79, 7.99, 7.64], "N87": [1.35, 2.11, 8.81], "N88": [9.18, 2.68, 9.31], "N89": [6.01, 1.41, 2.54], "N90": [8.37, 5.76, 9.91], "N91": [7.35, 1.2, 7.38], "N92": [10.2, 10.01, 9.45], "N93": [0.72, 6.65, 3.0], "N94": [8.64, 6.3, 2.25], "N95": [5.84, 3.79, 9.25], "N96": [2.64, 10.11, 9.72], "N97": [5.47, 9.42, 8.65], "N98": [0.48, 0.73, 3.77], "N99": [3.13, 7.59, 9.82], "N100": [10.71, 7.64, 0.24], "N101": [6.7, 1.21, 10.29], "N102": [3.04, 10.24, 6.79], "N103": [3.68, 2.52, 0.43], "N104": [9.35, 8.5, 4.69], "N105": [8.22, 0.94, 4.32], "N106": [6.93, 8.87, 2.96], "N107": [4.47, 9.58, 3.95], "Ru108": [3.05, 5.89, 10.3]}}, "gap_in_hse06_ev": 3.6, "gap_in_r2scan_ev": 2.86, "levels": [{"charges": "+3/+2", "above_valence_edge_in_hse06_ev": 1.09, "below_conduction_edge_in_hse06_ev": 2.51, "above_valence_edge_in_r2scan_ev": -0.54, "notes_on_hse06": ["Here a carrier lies mainly on the film's atoms beyond the defect's first neighbours at charge +3, in a trap that the film has anyway or that the defect made."]}, {"charges": "+2/+1", "above_valence_edge_in_hse06_ev": 0.23, "below_conduction_edge_in_hse06_ev": 3.38, "above_valence_edge_in_r2scan_ev": -0.13}, {"charges": "+1/0", "above_valence_edge_in_hse06_ev": 1.14, "below_conduction_edge_in_hse06_ev": 2.46, "above_valence_edge_in_r2scan_ev": 0.66}, {"charges": "0/−1", "above_valence_edge_in_hse06_ev": 1.99, "below_conduction_edge_in_hse06_ev": 1.61, "above_valence_edge_in_r2scan_ev": 1.41}, {"charges": "+3/+1", "above_valence_edge_in_hse06_ev": 0.66, "below_conduction_edge_in_hse06_ev": 2.95, "above_valence_edge_in_r2scan_ev": -0.33, "notes_on_hse06": ["Here a carrier lies mainly on the film's atoms beyond the defect's first neighbours at charge +3, in a trap that the film has anyway or that the defect made."]}], "vertical_levels": [{"from_charge": "+2", "to_charge": "+1", "above_valence_edge_in_hse06_ev": 0.93, "below_conduction_edge_in_hse06_ev": 2.67}, {"from_charge": "+1", "to_charge": "+2", "above_valence_edge_in_hse06_ev": -0.55, "below_conduction_edge_in_hse06_ev": 4.16, "notes_on_hse06": ["Here it lies within the valence band."]}, {"from_charge": "+1", "to_charge": "0", "above_valence_edge_in_hse06_ev": 2.08, "below_conduction_edge_in_hse06_ev": 1.52}, {"from_charge": "0", "to_charge": "+1", "above_valence_edge_in_hse06_ev": 0.44, "below_conduction_edge_in_hse06_ev": 3.17}, {"from_charge": "0", "to_charge": "−1", "above_valence_edge_in_hse06_ev": 3.02, "below_conduction_edge_in_hse06_ev": 0.58}, {"from_charge": "−1", "to_charge": "0", "above_valence_edge_in_hse06_ev": 1.12, "below_conduction_edge_in_hse06_ev": 2.48}], "u_by_charge_in_hse06_ev": {"+1": 0.92, "0": 0.85}, "gained_by_the_glass_itself_in_hse06_ev": 0.15, "gained_by_the_glass_itself_in_r2scan_ev": 0.15, "states_in_hse06": [{"charge": "+3", "unpaired_electrons": 2, "carriers": "some trapped elsewhere in the film", "lowest_of_the_charges_tried_at_fermi_levels": "below 0.66 eV", "formation_energy_in_r2scan_ev": 5.28, "correction_included_in_hse06_ev": 1.86, "bonds_of_the_added_Ru": "N at 1.76, N at 1.80, N at 1.93 Å", "new_bonds_between_anions": ["N74–N80 at 1.52 Å"], "atoms_with_most_spin": [{"atom": "Ru108", "spin": 1.39}, {"atom": "N99", "spin": 0.25, "from_the_added_atom_angstrom": 1.8, "bonds": "Ru at 1.76, Al at 1.89, Al at 1.93 Å"}, {"atom": "N54", "spin": 0.12, "from_the_added_atom_angstrom": 1.8, "bonds": "Ru at 1.80, Al at 1.88, Al at 1.89, Al at 2.06 Å"}], "trapped_pairs": [{"what": "two holes, in a new bond", "mainly_on": [{"atom": "N74", "from_the_added_atom_angstrom": 6.1, "bonds": "N at 1.52, Al at 1.86, Al at 1.86, Al at 1.93 Å"}, {"atom": "N80", "from_the_added_atom_angstrom": 5.7, "bonds": "N at 1.52, Al at 1.82, Al at 1.89, Al at 1.95 Å"}]}], "other_minima": [{"uncorrected_energy_over_this_in_hse06_ev": 1.02, "unpaired_electrons": 0, "carriers": "on or beside the defect"}, {"uncorrected_energy_over_this_in_hse06_ev": 1.15, "unpaired_electrons": 0, "carriers": "on or beside the defect"}, {"uncorrected_energy_over_this_in_hse06_ev": 1.22, "unpaired_electrons": 2}, {"uncorrected_energy_over_this_in_hse06_ev": 1.27, "unpaired_electrons": 4}], "unpaired_electrons_tried_in_either_method": [0, 2, 4], "starts": {"HSE06": 5, "r²SCAN": 25}, "largest_force_ev_per_angstrom": 0.027, "relaxed_positions_of_atoms_that_moved_over_0.15_angstrom": {"Al7": [10.36, 1.41, 9.69], "Al9": [7.53, 2.7, -0.14], "Al12": [4.2, 3.31, 9.5], "Al18": [6.15, 1.83, 8.56], "Al21": [7.28, 7.46, 1.71], "Al29": [5.11, 1.36, 0.86], "Al30": [9.94, 0.9, 2.22], "Al31": [7.56, 4.93, 2.51], "Al36": [4.81, 7.66, 8.5], "Al38": [0.99, 8.77, 9.42], "Al39": [6.5, 5.43, 10.34], "Al45": [4.57, 5.59, 2.61], "Al48": [2.21, 1.36, 10.26], "N57": [4.86, 9.91, 0.91], "N66": [6.15, 5.89, 1.59], "N74": [9.09, 2.54, 1.97], "N80": [7.9, 3.36, 1.51], "N83": [6.12, 6.44, 8.76], "N95": [6.08, 3.74, 9.47], "N99": [3.7, 7.53, 10.07], "N103": [3.57, 2.41, 0.44]}}, {"charge": "+2", "unpaired_electrons": 3, "carriers": "on or beside the defect", "formation_energy_in_r2scan_ev": 4.75, "correction_included_in_hse06_ev": 1.05, "bonds_of_the_added_Ru": "N at 1.79, N at 1.86, N at 2.10, N at 2.44, N at 2.44 Å", "atoms_with_most_spin": [{"atom": "Ru108", "spin": 1.76}, {"atom": "N99", "spin": 0.52, "from_the_added_atom_angstrom": 1.8, "bonds": "Ru at 1.79, Al at 1.91, Al at 1.96 Å"}, {"atom": "N54", "spin": 0.23, "from_the_added_atom_angstrom": 1.9, "bonds": "Ru at 1.86, Al at 1.88, Al at 1.90, Al at 2.10 Å"}], "other_minima": [{"uncorrected_energy_over_this_in_hse06_ev": -0.34, "unpaired_electrons": 1, "carriers": "some trapped elsewhere in the film"}, {"uncorrected_energy_over_this_in_hse06_ev": 0.01, "unpaired_electrons": 1}, {"uncorrected_energy_over_this_in_hse06_ev": 0.25, "unpaired_electrons": 1}, {"uncorrected_energy_over_this_in_hse06_ev": 0.29, "unpaired_electrons": 3, "carriers": "some trapped elsewhere in the film"}], "unpaired_electrons_tried_in_either_method": [1, 3], "starts": {"HSE06": 7, "r²SCAN": 27}, "largest_force_ev_per_angstrom": 0.011, "relaxed_positions_of_atoms_that_moved_over_0.15_angstrom": {"Al6": [1.17, 4.13, 9.31], "Al36": [4.76, 7.74, 8.46], "Al38": [1.02, 8.72, 9.42], "Al39": [6.69, 4.99, 10.46], "N57": [4.9, 9.63, 0.93], "N66": [5.84, 6.11, 1.44], "N82": [2.98, 4.77, 8.97], "N96": [2.58, 9.97, 9.68], "N99": [3.54, 7.47, 9.98], "Ru108": [4.11, 5.82, 10.4]}}, {"charge": "+1", "unpaired_electrons": 2, "carriers": "on or beside the defect", "lowest_of_the_charges_tried_at_fermi_levels": "above 0.66 eV and below 1.14 eV", "formation_energy_in_r2scan_ev": 4.62, "correction_included_in_hse06_ev": 0.35, "bonds_of_the_added_Ru": "N at 1.79, N at 1.84, N at 2.05, N at 2.55 Å", "atoms_with_most_spin": [{"atom": "Ru108", "spin": 1.45}, {"atom": "N54", "spin": 0.17, "from_the_added_atom_angstrom": 1.8, "bonds": "Ru at 1.84, Al at 1.89, Al at 1.91, Al at 2.02 Å"}, {"atom": "N99", "spin": 0.14, "from_the_added_atom_angstrom": 1.8, "bonds": "Ru at 1.79, Al at 1.91, Al at 1.97 Å"}], "other_minima": [{"uncorrected_energy_over_this_in_hse06_ev": 0.26, "unpaired_electrons": 0}, {"uncorrected_energy_over_this_in_hse06_ev": 0.55, "unpaired_electrons": 4}], "unpaired_electrons_tried_in_either_method": [0, 2, 4], "starts": {"HSE06": 4, "r²SCAN": 35}, "largest_force_ev_per_angstrom": 0.01, "relaxed_positions_of_atoms_that_moved_over_0.15_angstrom": {"Al10": [1.17, 5.23, 2.09], "Al21": [6.52, 7.9, 1.43], "Al38": [1.14, 8.67, 9.45], "N57": [5.11, 9.21, 0.99], "N70": [0.44, 4.58, 0.38], "N94": [8.97, 5.93, 2.32], "N99": [3.28, 7.5, 9.87], "Ru108": [2.58, 5.95, 10.42]}}, {"charge": "0", "unpaired_electrons": 1, "carriers": "on or beside the defect", "lowest_of_the_charges_tried_at_fermi_levels": "above 1.14 eV and below 1.99 eV", "formation_energy_in_r2scan_ev": 5.28, "bonds_of_the_added_Ru": "N at 1.82, N at 1.84, N at 2.00 Å", "atoms_with_most_spin": [{"atom": "Ru108", "spin": 0.82}], "other_minima": [{"uncorrected_energy_over_this_in_hse06_ev": 0.23, "unpaired_electrons": 1}, {"uncorrected_energy_over_this_in_hse06_ev": 0.43, "unpaired_electrons": 3}], "unpaired_electrons_tried_in_either_method": [1, 3, 5], "starts": {"HSE06": 5, "r²SCAN": 23}, "largest_force_ev_per_angstrom": 0.018, "relaxed_positions_of_atoms_that_moved_over_0.15_angstrom": {"Al21": [6.53, 7.89, 1.44], "N57": [5.11, 9.18, 1.0], "N94": [8.91, 5.96, 2.34], "N96": [2.78, 10.18, 9.8]}}, {"charge": "−1", "unpaired_electrons": 0, "carriers": "on or beside the defect", "lowest_of_the_charges_tried_at_fermi_levels": "above 1.99 eV", "formation_energy_in_r2scan_ev": 6.69, "correction_included_in_hse06_ev": 0.0, "bonds_of_the_added_Ru": "N at 1.88, N at 1.89, N at 1.99 Å", "other_minima": [{"uncorrected_energy_over_this_in_hse06_ev": 0.26, "unpaired_electrons": 2}], "unpaired_electrons_tried_in_either_method": [0, 2, 4], "starts": {"HSE06": 2, "r²SCAN": 20}, "largest_force_ev_per_angstrom": 0.04, "relaxed_positions_of_atoms_that_moved_over_0.15_angstrom": {"Al21": [6.53, 7.88, 1.45], "Al38": [1.29, 7.5, 9.46], "Al48": [2.39, 1.54, 10.32], "Al50": [9.55, 5.97, 0.65], "N57": [5.11, 9.13, 1.02], "N82": [2.85, 4.58, 8.71], "N92": [9.98, 10.12, 9.47], "N94": [8.86, 5.95, 2.37], "N96": [3.05, 10.39, 9.95], "N100": [10.58, 7.55, 0.28], "N103": [3.68, 2.72, 0.44]}}]}